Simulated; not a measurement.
{"formula": "Sr2(OH)2BrCl", "space_group": "P3m1", "property": "relaxed structure and formation energy", "method": {"name": "r²SCAN", "program": "dft", "known_error": "On oxides and halides in our tests, it missed measured formation enthalpies by 0.07 eV per atom and volumes by 1% on average. Its competing phases and elements may have used any of our builds. Put on one zero, their energies agreed within 0.13 meV per atom in nine of ten, but about one magnetic run in fifty ended in another state."}, "notes": ["A learned potential took the relaxation's first steps, and DFT finished it. No distortion of lower symmetry was looked for, except any that an order of spins or orbitals brings, so the crystal may be unstable against one.", "The hull is built from a list of measured and predicted phases of these elements, in the same method. Most of those were relaxed by a learned potential and then loosely by DFT, which in a few left the potential's cell as it was.", "The formation energy leaves out zero-point energy, which matters with so much hydrogen.", "A label such as Sr1 counts that element's sites, in the structure's order.", "Our list of phases has no other structure of this formula, so none was compared.", "The gap in r²SCAN is typically 20 to 30% too narrow, by our tests."], "structure": {"cell": {"a": 4.174, "c": 10.26}, "sites": [["Sr", "1a", 0, 0, 0], ["Sr", "1b", "1/3", "2/3", 0.4827], ["O", "1c", "2/3", "1/3", 0.4204], ["O", "1c", "2/3", "1/3", 0.9373], ["H", "1c", "2/3", "1/3", 0.3263], ["H", "1c", "2/3", "1/3", 0.843], ["Br", "1a", 0, 0, 0.6833], ["Cl", "1b", "1/3", "2/3", 0.1813]], "relaxed_in": "r²SCAN", "before_relaxation": {"source": "a calculated one from the Open Quantum Materials Database", "space_group": "P3m1", "cell": {"a": 4.147, "c": 10.237}, "sites": [["Sr", "1a", 0, 0, 0], ["Sr", "1b", "1/3", "2/3", 0.4832], ["O", "1c", "2/3", "1/3", 0.4216], ["O", "1c", "2/3", "1/3", 0.936], ["H", "1c", "2/3", "1/3", 0.3261], ["H", "1c", "2/3", "1/3", 0.8404], ["Br", "1a", 0, 0, 0.6832], ["Cl", "1b", "1/3", "2/3", 0.1836]]}}, "values": {"formation_energy_eV_per_atom": -2.277, "energy_above_hull_meV_per_atom": 1, "cohesive_energy_eV_per_atom": 4.35, "band_gap_eV": 5.15, "gap_is_direct": true, "least_direct_gap_eV": 5.15, "density_g_per_cm3": 3.48, "volume_Å3_per_atom": 19.35, "magnetic_order": "none", "dimensions_of_bonding": 3, "is_polar": true, "nearest_neighbours_Å": {"O–H": 0.97, "Sr–O": 2.49, "H–Cl": 2.83, "H–Br": 2.91}, "neighbours": {"Sr1": "3 O at 2.49 Å, 3 Cl at 3.04 Å and 1 Br at 3.25 Å", "Sr2": "3 O at 2.49 Å, 1 Cl at 3.09 Å and 3 Br at 3.17 Å", "O1 and O2": "1 H at 0.97 Å and 3 Sr at 2.49 Å", "H1": "1 O at 0.97 Å, facing 3 Cl at 2.83 Å (O–H···Cl 122°)", "H2": "1 O at 0.97 Å, facing 3 Br at 2.91 Å (O–H···Br 124°)", "Br": "3 H at 2.91 Å (bonded to other atoms) and 4 Sr (3 at 3.17 and 1 at 3.25 Å)", "Cl": "3 H at 2.83 Å (bonded to other atoms) and 4 Sr (3 at 3.04 and 1 at 3.09 Å)"}, "lowest_mixture_of_other_formulas": [{"formula": "Sr(OH)Br", "space_group": "C2/m", "share_of_atoms": 0.5, "formation_energy_eV_per_atom": -2.203, "structure_is_from": "the Materials Project"}, {"formula": "Sr(OH)Cl", "space_group": "P6_3mc", "share_of_atoms": 0.5, "formation_energy_eV_per_atom": -2.352, "structure_is_from": "the Materials Project"}], "energy_above_that_mixture_meV_per_atom": 1}, "notes_on_the_results": {"notes": ["Through its 3 O, 1 Br and 3 Cl, Sr1 shares edges with 6 Sr, and corners with 6 Sr. Through its 3 O, 3 Br and 1 Cl, Sr2 shares edges with 6 Sr, and corners with 6 Sr.", "The formation energy is relative to fcc Sr (ferromagnetic in r²SCAN, unlike the real metal; the moments lower that metal by about 8 meV per Sr atom), O₂ molecules, H₂ molecules, solid Br₂ and Cl₂ molecules.", "No moments survive from a start with parallel spins.", "The band gap is direct, at Γ."]}, "run_times": {"relaxation_and_ground_state": ["The learned potential PET-MAD, first guess at the structure, which DFT may not use (8 atoms): 16 s on 4 vCPUs (AMD EPYC).", "r²SCAN single point, 2 runs (8 atoms): 11 s (243 k-points) and 12 s (72 k-points, spin-polarised) on 4 vCPUs (Intel Xeon).", "r²SCAN relaxation (8 atoms, 72 k-points, 4 steps): 14 s on 4 vCPUs (AMD EPYC).", "r²SCAN single point with band energies, 2 runs (8 atoms, 72 k-points): 8 s (bands at 4 k-points) and 19 s (bands at 57 k-points) on 4 vCPUs.", "Together these used 5.3 vCPU-minutes."]}}